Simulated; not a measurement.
{"formula": "LaS", "space_group": "Fm-3m", "property": "relaxed structure and ground state", "method": {"name": "rVV10", "program": "VASP 6.6.1", "in_general": "The crystal is relaxed with density functional theory in VASP, a plane-wave PAW code, using rVV10, a nonlocal van der Waals functional, with spin. DFT starts from a learned potential's guess (PET-MAD or PET-OMat) where that lies near the starting structure, and from the starting structure too where the guess goes far. A few collinear magnetic orders are tried wherever a moment survives, and the relaxation keeps the starting symmetry unless such an order lowers it. All this is at 0 K, for perfectly ordered crystals, without zero-point energy, spin–orbit coupling or a Hubbard U. VASP gives the energies, forces and stresses, and our own optimiser moves the atoms and the cell, with the stress corrected for the finite cutoff."}, "values": {"volume_Å3_per_atom": 26.01, "density_g_per_cm3": 5.46, "formation_energy_eV_per_atom": -2.231, "band_gap_eV": 0.0, "magnetic_order": "none"}, "structure": {"cell": {"a": 5.926}, "sites": [["La", "4a", 0, 0, 0], ["S", "4b", 0.5, 0.5, 0.5]], "relaxed_in": "rVV10", "starting_structure": "a measured one from the Crystallography Open Database", "before_relaxation": {"space_group": "Fm-3m", "cell": {"a": 5.854}, "sites": [["La", "4a", 0, 0, 0], ["S", "4b", 0.5, 0.5, 0.5]]}}, "measured": ["Measured at an unlisted temperature: a = 5.854 Å (High Temperature Science 2, 398, 1970; COD 1539531). The relaxed volume is 3.7% larger."], "notes_on_the_results": {"notes": ["Relaxed LaS: space group Fm-3m, 2 atoms in the primitive cell, 26.01 Å³ per atom, 5.46 g/cm³", "Neighbours: La has 6 S at 2.96 Å [LaS₆ octahedron]. S has 6 La at 2.96 Å.", "Formation energy: −2.231 eV per atom, from double hcp La (space group P6_3/mmc) and orthorhombic S₈ (space group Fddd).", "Magnetism: no moments. No lower state came from starting with parallel spins.", "Band gap (rVV10): none, so it is a metal. The density of states at the Fermi level, averaged over about 0.1 eV, is 0.68 per eV per atom."]}, "run_times": {"this_calculation": ["VASP, rVV10 single point, 3 runs (2 atoms, light settings): from 12 s (9×9×9 k-mesh) to 17 s (5×5×5 k-mesh, spin-polarised) on 16 vCPUs, summing to 45 s.", "The learned potential PET-OMat, finite-difference Hessian to precondition DFT's relaxation, 2 runs (2 atoms): 9 s each on 4 vCPUs (AMD EPYC).", "VASP, rVV10 relaxation, 2 runs (2 atoms, 3 steps): 38 s (1,024 k-points) and 57 s (13×13×13 k-mesh) on 16 vCPUs.", "VASP, rVV10 single point with band energies (2 atoms, 1,024 k-points, bands at 83 k-points): 21 s on 16 vCPUs (AMD EPYC).", "Together these used 44 vCPU-minutes."]}}